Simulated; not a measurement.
{"formula": "ZnSiSb2", "space_group": "I-42d", "property": "point defect", "of": {"defect": "Tm on Zn's site"}, "method": {"name": "HSE06 supercell at one k-point, with the atoms held where r²SCAN+rVV10 left them after a search in PBEsol, and corrected for its size, with the 4f electrons of Tm held in the core, as many as Tm³⁺ has", "program": "VASP 6.6.1, with our DFT code for the band gap and the permittivities, and pydefect 0.10.1 for the correction", "known_error": "This sort of defect wasn't checked systematically, but donors' levels deeper than 0.1 eV were 0.3 eV from measured ones on average, and anion vacancies' 0.5 eV; any level at which the 4f shell of Tm gains or loses an electron is missing, and so is any charge that needs one."}, "notes": ["Charges from +1 to −3 were calculated, in a supercell of 48 atoms whose images lie 11.2 Å apart. There, at one mean-value k-point, away from Γ, VASP relaxed 20 defect structures with PBEsol, and then, with r²SCAN+rVV10, the best at each charge that the defect held. A relaxation stops, often at its first step in the second functional, once it is predicted to gain under 4 meV more in the first or 8 meV in the second, and that gain is counted. One that runs out of steps may have up to 50 meV left. The size correction (after Kumagai and Oba) uses a static permittivity of 14.8 to 15.1 by axis.", "The remaining notes are on the crystal's structure and ground state.", "Without spin–orbit coupling, a narrow gap in r²SCAN+rVV10 of a compound of Sb, Te, Hg or Tl can be too wide as well as too narrow.", "With spin–orbit coupling a gap in r²SCAN+rVV10 is usually too narrow, so it needn't be nearer the real one than the gap without."], "caution": "Some of these results are doubtful; see the notes after them.", "values": {"host_band_gap_eV": 1.18, "stable_charges": [1, 0, -1], "transition_levels": [{"charges": "+1/0", "above_valence_band_eV": 0.81, "below_conduction_band_eV": 0.37}, {"charges": "0/-1", "above_valence_band_eV": 0.92, "below_conduction_band_eV": 0.26}]}, "structure": {"cell": {"a": 6.038, "c": 11.898}, "sites": [["Zn", "4a", 0, 0, 0], ["Si", "4b", 0, 0, 0.5], ["Sb", "8d", 0.2541, 0.25, 0.125]], "relaxed_in": "r²SCAN+rVV10", "starting_structure": "a calculated one from the Alexandria database"}, "ground_state": {"method": "r²SCAN+rVV10", "program": "our DFT code", "energy_above_hull_meV_per_atom": 40, "magnetic_order": "none"}, "notes_on_the_results": {"notes": ["VASP then ran HSE06 on six of the defect's structures and on the perfect cell, with the atoms held. Those are the states that were stable in r²SCAN or might become so, and the hybrid hasn't tested any other charge. The valence-band top is the perfect cell's highest level, moved by r²SCAN's step from its k-point to the true top, and the gap of 1.2 eV is HSE06's by our DFT code. These values leave out spin–orbit coupling, which narrows the ground state's gap by 0.19 eV.", "As the Fermi level rises through the gap, the defect's charge goes from +1 to 0, then −1. (+1/0) lies 0.81 eV above the valence-band top and 0.37 eV below the conduction-band bottom. (0/−1) lies 0.92 eV above the valence-band top and 0.26 eV below the conduction-band bottom.", "At a charge of +1, it has 1 Zn at 2.86 Å, 2 Si at 2.88 Å and 6 Sb at 2.91 to 3.28 Å, where Zn had 4 Sb at 2.62 Å (of which 1 Sb is now 4.58 Å away), and lies 2.3 Å off the site. At a charge of 0, with one unpaired electron and 37% of the atoms' spin on one Tm, it has 2 Si at 2.73 to 2.94 Å, 1 Zn at 2.85 Å and 6 Sb at 2.93 to 3.18 Å, where Zn had 4 Sb at 2.62 Å (of which 1 Sb is now 4.67 Å away), and lies 2.4 Å off the site. At a charge of −1, it has 2 Si at 2.63 to 2.92 Å, 1 Zn at 2.88 Å and 5 Sb at 2.93 to 3.20 Å, where Zn had 4 Sb at 2.62 Å (of which 1 Sb is now 4.58 Å away), and lies 2.3 Å off the site, and one Sb atom has moved 0.8 Å off its site, and two Sb have formed a bond of 3.27 Å.", "Where this defect's charge is +1 or −3, an atom has left its site, or a carrier lies some way off, so the defect has no clear centre. The size correction's point charge is then put at whichever of several places, among the defect's parts, makes the correction largest. One point charge describes so extended a defect only roughly, so those energies and their levels are less sure.", "At a charge of −3 at least one starting structure didn't settle, or rearranged the whole cell, and is left out. The 4f electrons of Tm are held in the core, so any band edge, level or trapping that they would bring is left out.", "At a charge of +1, 0 and −1 it has moved so far that it is really an interstitial beside a vacancy. Only the nearest neighbours are listed, so longer bonds may be left out.", "The charge 0 is stable by only 0.05 eV, which is within this method's error, so it may not be stable at all.", "At one or more charges, the potentials at the distant atoms, on which the correction for the supercell's size is aligned, disagree among themselves. So that correction is unusually uncertain there, and the values that it's likeliest to spoil aren't given."]}, "run_times": {"this_property": ["Our DFT code, r²SCAN single point, 2 runs (8 atoms): 7 s (75 k-points) and 12 s (200 k-points) on 4 vCPUs (AMD EPYC).", "Our DFT code, r²SCAN single point with band energies, 2 runs (8 atoms, 5×5×5 k-mesh): 12 s (bands at 24 k-points) and 17 s (bands at 70 k-points) on 4 vCPUs (AMD EPYC).", "Our DFT code, HSE06 single point with band energies (8 atoms, 75 k-points, bands at 5 k-points): 73 s on 16 vCPUs (Intel Xeon).", "Our DFT code, r²SCAN single point with band energies (8 atoms, 5×5×5 k-mesh, bands at 4 k-points): 13 s on 4 vCPUs (Intel Xeon).", "Our DFT code, r²SCAN DFPT Γ-point phonons, permittivity and Born charges with their ground state (8 atoms, 5×5×5 k-mesh, 9×9×9 k-mesh for the density and further k-points of its own for the field's response): 2.8 min on 16 vCPUs (Intel Xeon).", "pydefect, finite-size charge corrections, 28 runs: 2 to 3 s each on 4 vCPUs (AMD EPYC), summing to 70 s.", "Its runs, timed or not, include those on the perfect crystal, and the semilocal search for the defect's structures."]}}